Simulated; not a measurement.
{"formula": "AuInS", "space_group": "P2_1/c", "property": "doping limits", "method": {"name": "r²SCAN supercells of the charged native defects, at one k-point, corrected for their size, and set against HSE06's band edges", "program": "VASP 6.6.1, with our DFT code for the band edges and the permittivity, and pydefect 0.10.1 for the correction", "known_error": "Where two crystals' limits differed by 0.75 eV or more, the one with the lower value had reached the higher measured carrier density in 26 of 26 p-type pairs, mostly against three oxides, and 36 of 47 n-type ones, and in wide gaps the limits can be too hopeful by 0.7 eV or more."}, "notes": ["The limits are from vacancies of Au, In and S; interstitial Au, In and S; the antisites S on Au, S on In, Au on S, Au on In, In on S and In on Au. Net charges are in brackets, with any spin. With its electrons paired, each is taken at its usual charges, or, if it has none, at growing charges of both signs, up to one that is too great for it, and beyond 4 only as far as its ions' full charges lead. Unpaired electrons are tried where one of those states has a level for them. A listed state needn't be the defect's stable one anywhere in the gap, and at a high charge may include carriers that the host traps beside it. The supercell has 48 atoms, and its images lie 9.9 Å apart. There, at one mean-value k-point, away from Γ, VASP relaxed 62 defect structures with PBEsol, and then, with r²SCAN, each defect's best at each charge that it held. A relaxation stops, often at its first step in the second functional, once it is predicted to gain under 4 meV more in the first or 8 meV in the second, and that gain is counted. One that runs out of steps may have up to 50 meV left. The size correction (after Kumagai and Oba) uses a static permittivity of 12 to 25 by axis.", "A limit is the Fermi level at which the first of these native defects costs nothing, and says nothing of whether a dopant dissolves or is shallow.", "The remaining notes are on the crystal's structure and ground state.", "The gap in r²SCAN is typically 20 to 30% too narrow, by our tests."], "values": {"host_band_gap_eV": 1.39, "p_type_limit_above_valence_band_eV": 0.15, "n_type_limit_below_conduction_band_eV": -0.6, "growth_for_these_limits": "the only one that competing phases leave"}, "structure": {"cell": {"a": 6.608, "b": 6.419, "c": 7.206, "beta": 114.58}, "sites": [["Au", "4e", 0.2342, 0.2417, 0.2561], ["In", "4e", 0.3674, 0.6139, 0.1963], ["S", "4e", 0.1397, 0.6263, 0.8017]], "relaxed_in": "r²SCAN", "starting_structure": "a calculated one from the Alexandria database"}, "ground_state": {"method": "r²SCAN", "program": "our DFT code", "energy_above_hull_meV_per_atom": 42, "magnetic_order": "none"}, "notes_on_the_results": {"notes": ["Aligned by the mean electrostatic potential, HSE06's valence-band top lies 0.21 eV below r²SCAN's, and its conduction-band bottom 0.05 eV above r²SCAN's, whose gap is 1.13 eV with the supercell's settings. These values leave out spin–orbit coupling, which hardly changes the ground state's gap. The chemical potentials are bounded by the crystal's competing phases, calculated in our DFT code with r²SCAN at 0 K. Any lower form of its own formula is ignored. These energies put the crystal 42 meV per atom above its competing phases of other formulas, so it is taken as level with them, which narrows the chemical potentials' range or fixes them.", "p-type limit: 0.15 eV, counted from the valence-band top into the gap. With the Fermi level there, In on Au (2+) costs nothing. By HSE06's edges that is too near the edge to tell whether p-type doping is hindered. This is with chemical potentials, counted from the elements at 0 K, of 0.00 eV for Au, −0.56 eV for In and −0.91 eV for S, in equilibrium with solid AuIn from our own calculations, solid Au₁₀In₃ from the Materials Project and solid In₂S₃ from the Materials Project. The limit depends on how stable solid AuIn really is, for which only a predicted structure was used.", "In that growth, with the Fermi level at the valence-band top, the formation energies, in the order in which the donors would pin it, are −0.30 eV for In on Au (2+), −0.16 eV for In on S (3+), −0.15 eV for interstitial In (3+), 0.20 eV for the S vacancy (2+), 0.40 eV for interstitial In (2+, spin 1/2), 0.54 eV for In on S (2+, spin 1/2), 0.27 eV for Au on S (+), 0.81 eV for interstitial Au (3+), 0.60 eV for interstitial Au (2+, spin 1/2), 0.51 eV for interstitial Au (+), 0.61 eV for In on Au (+, spin 1/2), 2.67 eV for S on In (3+), 1.08 eV for interstitial In (+), 2.37 eV for Au on In (2+), 2.47 eV for S on In (2+, spin 1/2), 1.34 eV for In on S (+), 1.55 eV for S on Au (+), 2.36 eV for S on In (+) and 2.52 eV for Au on In (+, spin 1/2). Where a defect costs more at a greater charge, by these energies it never takes that charge with the Fermi level in the gap. In on Au (2+) has 2 S at 2.50 to 2.56 Å, 1 Au at 2.90 Å and 1 In at 2.96 Å, where Au had 2 S at 2.49 Å and 2 In at 2.64 Å (of which 1 In is now 3.14 Å away), and lies 0.5 Å off the site.", "n-type limit: −0.60 eV, counted from the conduction-band bottom into the gap, and so inside the band. Only with the Fermi level there would S on Au (−) cost nothing. This is in the same growth. The limit depends on how stable solid AuIn really is, for which only a predicted structure was used.", "In that growth, with the Fermi level at the conduction-band bottom, the formation energies, in the order in which the acceptors would pin it, are 0.60 eV for S on Au (−), 0.61 eV for the Au vacancy (−), 2.54 eV for In on S (3−), 1.78 eV for the S vacancy (2−), 2.03 eV for the In vacancy (2−, spin 1/2), 2.33 eV for In on S (2−, spin 1/2), 1.31 eV for Au on S (−), 2.65 eV for interstitial S (2−), 2.12 eV for In on S (−), 2.57 eV for interstitial S (−, spin 1/2) and 3.13 eV for the In vacancy (−). Where a defect costs more at a greater charge, by these energies it never takes that charge with the Fermi level in the gap. S on Au (−) has 3 In at 2.42 to 2.84 Å, where Au had 2 S at 2.49 Å and 2 In at 2.64 Å (of which 2 S are now 3.21 to 3.24 Å away), and lies 1.0 Å off the site.", "S on Au (3+), S on Au (2+), Au on S (3+) and Au on S (2+) are left out, since each doesn't hold that charge here, and takes electrons from the valence band or from distant atoms. The S vacancy (−), S on Au (3−), S on Au (2−), Au on S (3−) and Au on S (2−) are left out, since each doesn't hold that charge here, and gives electrons to the conduction band or to distant atoms. Whether a defect holds a charge was tested only in PBEsol or r²SCAN, so a state that is left out might be held with the Fermi level between r²SCAN's band edge and HSE06's. Both limits lie beyond r²SCAN's own band edges, so such a state could pin the Fermi level sooner. A hole or an electron in a wide orbital that is made of a band's own states is taken to move with that band's edge from r²SCAN to HSE06. The formation energies above include that change, which is 0.41 eV for interstitial Au (3+), 0.21 eV for interstitial Au (2+, spin 1/2), 0.41 eV for S on In (3+), 0.21 eV for S on In (2+, spin 1/2), 0.82 eV for Au on In (2+), 0.62 eV for Au on In (+, spin 1/2), 0.10 eV for the S vacancy (2−), 0.41 eV for the In vacancy (−), 0.05 eV for interstitial S (−, spin 1/2), 0.10 eV for In on S (3−) and 0.05 eV for In on S (2−, spin 1/2)."]}, "run_times": {"this_property": ["Our DFT code, r²SCAN single point (12 atoms, 36 k-points): 12 s on 4 vCPUs (Intel Xeon).", "Our DFT code, HSE06 single point with band energies (12 atoms, 64 k-points, bands at 7 k-points): 3.3 min on 16 vCPUs (AMD EPYC).", "Our DFT code, r²SCAN single point with band energies (12 atoms, 80 k-points, bands at 4 k-points): 20 s on 4 vCPUs (Intel Xeon).", "Our DFT code, r²SCAN DFPT Γ-point phonons, permittivity and Born charges with their ground state (12 atoms, 90 k-points, 7×7×7 k-mesh for the density and further k-points of its own for the field's response): 2.1 min on 16 vCPUs (AMD EPYC).", "pydefect, finite-size charge corrections, 92 runs: 1 to 5 s each on 4 vCPUs, summing to 2.6 min.", "Its runs, timed or not, include those on the perfect crystal, and any on an element, but not those behind its hull of competing phases."]}}